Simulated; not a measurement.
{"formula": "Sc4Mn4Si7", "space_group": "I4/mmm", "property": "relaxed structure and formation energy", "method": {"name": "r²SCAN", "program": "dft", "known_error": "On magnetic metals in our tests, it missed measured formation enthalpies by 0.08 eV per atom and volumes by 2% on average. Its competing phases and elements may have used any of our builds. Put on one zero, their energies agreed within 0.13 meV per atom in nine of ten, but about one magnetic run in fifty ended in another state."}, "notes": ["A learned potential took the relaxation's first steps, and DFT finished it. No distortion of lower symmetry was looked for, except any that an order of spins or orbitals brings, so the crystal may be unstable against one.", "The hull is built from a list of measured and predicted phases of these elements, in the same method. Most of those were relaxed by a learned potential and then loosely by DFT, which in a few left the potential's cell as it was.", "In our tests the cohesive energies of 22 transition metals missed by 0.4 eV per atom on average, and a compound carries its elements' errors in proportion.", "The states at the Fermi level are averaged over about 0.1 eV.", "A label such as Sc1 counts that element's sites, in the structure's order.", "The formation energy is relative to hcp Sc (ferromagnetic in r²SCAN, unlike the real metal; the moments lower that metal by about 40 meV per Sc atom), antiferromagnetic δ-Mn (lower in r²SCAN than its usual form) and diamond Si.", "Our list of phases has no other structure of this formula, so none was compared.", "The relaxed crystal is itself among the listed phases, one from the Materials Project.", "r²SCAN can give a metal moments that are too large, or that the real one lacks, and can choose the wrong order."], "structure": {"cell": {"a": 13.177, "c": 5.166}, "sites": [["Sc", "8h", 0.3618, 0.3618, 0], ["Sc", "8i", 0.1961, 0, 0], ["Mn", "16k", 0.1477, 0.6477, 0.25], ["Si", "4e", 0, 0, 0.2495], ["Si", "8h", 0.2073, 0.2073, 0], ["Si", "8i", 0.4102, 0, 0], ["Si", "8j", 0.2062, 0.5, 0]], "relaxed_in": "r²SCAN", "before_relaxation": {"source": "a calculated one from the Materials Project", "space_group": "I4/mmm", "cell": {"a": 13.192, "c": 5.176}, "sites": [["Sc", "8h", 0.3626, 0.3626, 0], ["Sc", "8i", 0.1954, 0, 0], ["Mn", "16k", 0.1487, 0.6487, 0.25], ["Si", "4e", 0, 0, 0.2481], ["Si", "8h", 0.2059, 0.2059, 0], ["Si", "8i", 0.4106, 0, 0], ["Si", "8j", 0.2065, 0.5, 0]]}}, "values": {"formation_energy_eV_per_atom": -0.615, "energy_above_hull_meV_per_atom": 16, "cohesive_energy_eV_per_atom": 4.73, "band_gap_eV": 0.0, "states_at_fermi_level_per_eV_per_atom": 0.36, "unenhanced_sommerfeld_coefficient_mJ_per_K2_per_mol_of_atoms": 0.85, "density_g_per_cm3": 4.41, "volume_Å3_per_atom": 14.95, "magnetic_order": "antiferromagnetic", "kind_of_order_is_decided_in_this_method": true, "net_moment_μB_per_formula_unit": 0.0, "dimensions_of_bonding": 3, "is_polar": false, "nearest_neighbours_Å": {"Si–Si": 2.37, "Mn–Si": 2.44, "Sc–Si": 2.74}, "neighbours": {"Sc1": "7 Si (2 at 2.74, 3 at 2.88 and 2 at 2.89 Å), 4 Mn at 3.11 Å and 6 Sc (4 at 3.25 and 2 at 3.64 Å)", "Sc2": "7 Si (2 at 2.74, 1 at 2.82 and 4 at 2.89 Å), 4 Mn at 3.11 Å and 6 Sc (4 at 3.25 and 2 at 3.65 Å)", "Mn": "6 Si (2 at 2.44 and 4 at 2.46 Å), 2 Mn at 2.58 Å and 4 Sc at 3.11 Å [distorted icosahedron]", "Si1": "2 Si at 2.58 and 2.59 Å (180° apart) and 8 Sc (4 at 2.88 and 4 at 2.89 Å)", "Si2": "4 Mn at 2.44 Å and 5 Sc (2 at 2.74, 1 at 2.88 and 2 at 2.89 Å)", "Si3": "1 Si at 2.37 Å, 4 Mn at 2.46 Å and 1 Sc at 2.82 Å", "Si4": "4 Mn at 2.46 Å and 4 Sc (2 at 2.74 and 2 at 2.89 Å)"}, "lowest_mixture_of_other_formulas": [{"formula": "ScSi", "space_group": "Cmcm", "share_of_atoms": 0.533, "formation_energy_eV_per_atom": -0.87, "structure_is_from": "the Materials Project"}, {"formula": "Mn5Si3", "space_group": "P6_3/mcm", "share_of_atoms": 0.267, "formation_energy_eV_per_atom": -0.378, "structure_is_from": "the Materials Project"}, {"formula": "MnSi", "space_group": "P2_13", "share_of_atoms": 0.2, "formation_energy_eV_per_atom": -0.332, "structure_is_from": "the Materials Project"}], "energy_above_that_mixture_meV_per_atom": 16}, "measured": ["Measured: density 4.44 g/cm³ (Zr4Co4Ge7 type, X-ray density, X-ray diffraction)."], "run_times": {"relaxation_and_ground_state": ["The learned potential PET-OMat, first guess at the structure, which DFT may not use (30 atoms): 6 s on 4 vCPUs (AMD EPYC).", "r²SCAN single point, 25 runs: from 26 s (30 atoms, 160 k-points, light settings) to 11 min (60 atoms, 80 k-points, spin-polarised, light settings) on 4 vCPUs, summing to 76 min.", "r²SCAN single point, 2 runs (60 atoms, 96 k-points, spin-polarised, light settings): 2.5 to 4.1 min each on 16 vCPUs.", "r²SCAN relaxation, 2 runs (spin-polarised): 25 s (30 atoms, 80 k-points, 6 steps) and 99 s (60 atoms, 63 k-points, 5 steps) on 16 vCPUs (AMD EPYC).", "r²SCAN relaxation (60 atoms, 108 k-points, spin-polarised, 4 steps): 6 s on one H100 GPU.", "r²SCAN single point, 5 runs (30 atoms, 160 k-points, spin-polarised, light settings): 2.1 to 11 min each on 4 vCPUs, summing to 36 min.", "r²SCAN single point, 3 runs (30 atoms, 160 k-points, spin-polarised, light settings): 2.4 to 8.6 min each on one H100 GPU, summing to 15 min.", "r²SCAN single point, 3 runs (30 atoms, 160 k-points, spin-polarised, light settings): 7.4 to 11 min each on 32 vCPUs (AMD EPYC), summing to 29 min.", "r²SCAN single point, 2 runs (60 atoms, 80 k-points, spin-polarised, light settings): 73 s each on 16 vCPUs (AMD EPYC).", "r²SCAN single point, with its SCF unconverged, 2 runs (30 atoms, 160 k-points, spin-polarised, light settings): 25 to 47 min each on 4 vCPUs (Intel Xeon).", "r²SCAN relaxation (60 atoms, 63 k-points, spin-polarised, 8 steps): 81 s on one H100 GPU.", "r²SCAN single point with band energies (60 atoms, 108 k-points, bands at 54 k-points, spin-polarised): 6 s on one H100 GPU.", "Together these used 31 vCPU-hours and 17 min of an H100."]}}